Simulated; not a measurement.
{"formula": "LaPdGa5", "space_group": "P4/mmm", "property": "electric field gradients and quadrupole couplings", "method": {"name": "r²SCAN", "program": "our DFT code", "known_error": "In our tests on 74 crystals, 83 quadrupole couplings of various elements lay typically 10% from the measured ones, and within 25% four times in five, though small ones can be far off."}, "notes": ["The gradients are for atoms at rest. Vzz is the tensor's principal value of largest size. A coupling is the size of eQVzz/h, for the isotope's tabulated quadrupole moment Q (Stone, IAEA, INDC(NDS)-0833, 2021). A site's number counts its element's sites in the structure's order.", "The gradient at Pd is what is left of large parts that cancel. In our repeats of gradients over 0.3 × 10²¹ V/m² that passed our other checks, our DFT code's and VASP's sizes differed by over a quarter at 3 of 36 sites of Pd and 12 of 55 of Pt."], "caution": "Some of these results are doubtful; see the notes after them.", "structure": {"cell": {"a": 4.441, "c": 7.044}, "sites": [["La", "1a", 0, 0, 0], ["Pd", "1b", 0, 0, 0.5], ["Ga", "1c", 0.5, 0.5, 0], ["Ga", "4i", 0, 0.5, 0.3085]], "relaxed_in": "r²SCAN", "starting_structure": "a calculated one from the Alexandria database"}, "values": {"sites": {"La": {"Vzz_1e21_V_per_m2": null}, "Pd": {"Vzz_1e21_V_per_m2": -1.37, "asymmetry": 0.0, "isotope": "105Pd", "quadrupole_coupling_size_MHz": 21.9, "highest_NQR_line_MHz": 6.58}, "Ga1": {"Vzz_1e21_V_per_m2": 4.19, "asymmetry": 0.0, "Vzz_axis": "along c", "isotope": "69Ga", "quadrupole_coupling_size_MHz": 17.3, "highest_NQR_line_MHz": 8.67}, "Ga2": {"Vzz_1e21_V_per_m2": 12.0, "asymmetry": 0.21, "Vzz_axis": "at right angles to c", "isotope": "69Ga", "quadrupole_coupling_size_MHz": 49.5, "highest_NQR_line_MHz": 24.9}}}, "ground_state": {"method": "r²SCAN", "program": "our DFT code", "energy_above_hull_meV_per_atom": 119, "magnetic_order": "none"}, "notes_on_the_results": {"notes": ["In 10²¹ V/m², Vzz comes out as −0.35 (asymmetry 0.00) at La. That isn't given as a value, since it changes much with the k-points.", "By Löwdin's projections, Ga1's p orbital along the axis of Vzz holds 0.60 electrons, and the two across it 0.66 each on average; Ga2's p orbital along the axis of Vzz holds 0.47 electrons, and the two across it 0.73 each on average. These counts move charge from anions to cations, so they compare only between sites with like neighbours, and to about 0.03 electron. In our tests such counts followed large changes of a gradient, but not always those of about 10%.", "At Pd, a coarser mesh of k-points may change the gradient by up to a quarter, or by 0.04 × 10²¹ V/m² where it is small."]}, "run_times": {"this_property": ["Our DFT code, r²SCAN single point with electric field gradients (7 atoms, 2,704 k-points): 11 s on 16 vCPUs (AMD EPYC).", "Our DFT code, r²SCAN single point with electric field gradients (7 atoms, 1,372 k-points): 18 s on 4 vCPUs (AMD EPYC).", "Our DFT code, r²SCAN single point (7 atoms, 640 k-points): 14 s on 4 vCPUs (AMD EPYC).", "Together these used 5.1 vCPU-minutes."]}}